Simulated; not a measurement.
{"formula": "La4FeSn", "space_group": "P-1", "property": "relaxed structure and formation energy", "method": {"name": "r²SCAN", "program": "dft", "known_error": "On magnetic metals in our tests, it missed measured formation enthalpies by 0.08 eV per atom and volumes by 2% on average. Its competing phases and elements may have used any of our builds. Put on one zero, their energies agreed within 0.13 meV per atom in nine of ten, but about one magnetic run in fifty ended in another state."}, "notes": ["The values with spin–orbit coupling rest on a further run, with no atom moved and the spins started along c. All the others leave it out.", "The hull is built from a list of measured and predicted phases of these elements, in the same method. Most of those were relaxed by a learned potential and then loosely by DFT, which in a few left the potential's cell as it was.", "In our tests the cohesive energies of 22 transition metals missed by 0.4 eV per atom on average, and a compound carries its elements' errors in proportion.", "The states at the Fermi level are averaged over about 0.1 eV.", "A label such as La1 counts that element's sites, in the structure's order.", "The formation energy is relative to double hcp La, ferromagnetic bcc Fe and grey Sn.", "Our list of phases has no other structure of this formula, so none was compared.", "r²SCAN puts the magnetic metals Cr, Fe and Co too low in energy beside many of their compounds, so one that has been made can seem unstable, most of all where that element is among its competing phases. In our tests, the formation energies of CoSb, Co₂P, Zr₂Co, HfCo₂, FeGe, FeSi and Cr₃Si lay about 0.1 to 0.2 eV per atom above measured ones, but those of Pt's alloys with Cr or Fe (CrPt₃, FePt, FePt₃ and Fe₃Pt) lay about as far below. r²SCAN puts grey tin, the reference for Sn, about 0.1 eV per atom too far below white tin, the metal (against the real difference in Mehl et al., arXiv:2010.07168). So a metal's formation energy can be about 0.1 eV too high for each Sn atom, as our fit to measured intermetallics also finds, with a wide scatter. That changes its energy above the hull only where elemental Sn is a competing phase.", "r²SCAN can give a metal moments that are too large, or that the real one lacks, and can choose the wrong order."], "caution": "Some of these results are doubtful; see the notes after them.", "structure": {"cell": {"a": 6.346, "b": 8.037, "c": 8.64, "alpha": 113.22, "beta": 101.52, "gamma": 101.97}, "sites": [["La", "2i", 0.0333, 0.4146, 0.2323], ["La", "2i", 0.1568, 0.8887, 0.2384], ["La", "2i", 0.3603, 0.301, 0.6277], ["La", "2i", 0.4111, 0.1839, 0.0445], ["Fe", "2i", 0.3054, 0.5014, 0.9989], ["Sn", "2i", 0.2477, 0.8508, 0.6075]], "relaxed_in": "r²SCAN", "before_relaxation": {"source": "a guess, made by putting other elements into a known structure and scaling its cell", "space_group": "C2/c", "cell": {"a": 9.214, "b": 13.983, "c": 6.486, "beta": 120.25}, "sites": [["La", "8f", 0.1214, 0.1819, 0.0832], ["La", "8f", 0.2112, 0.4341, 0.3081], ["Fe", "4e", 0, 0.001, 0.25], ["Sn", "4e", 0, 0.6267, 0.25]]}}, "values": {"formation_energy_eV_per_atom": -0.275, "energy_above_hull_meV_per_atom": 95, "cohesive_energy_eV_per_atom": 4.22, "band_gap_eV": 0.0, "states_at_fermi_level_per_eV_per_atom": 0.72, "unenhanced_sommerfeld_coefficient_mJ_per_K2_per_mol_of_atoms": 1.71, "density_g_per_cm3": 6.44, "volume_Å3_per_atom": 31.36, "magnetic_order": "antiferromagnetic", "kind_of_order_is_decided_in_this_method": false, "net_moment_μB_per_formula_unit": 0.0, "formation_energy_with_spin_orbit_eV_per_atom": -0.277, "band_gap_with_spin_orbit_eV": 0.0, "states_at_fermi_level_with_spin_orbit_per_eV_per_atom": 0.73, "dimensions_of_bonding": 3, "is_polar": false, "nearest_neighbours_Å": {"Fe–Fe": 2.47, "La–Fe": 2.92, "La–Sn": 3.27}, "neighbours": {"La1": "2 Fe at 3.00 and 3.09 Å, 2 Sn at 3.37 and 3.46 Å and 6 La at 3.58 to 3.78 Å", "La2": "3 Sn (1 at 3.27, 1 at 3.60 and 1 at 3.76 Å), 2 Fe at 3.37 and 3.43 Å and 8 La at 3.42 to 4.01 Å", "La3": "2 Fe at 3.04 and 3.10 Å (47° apart), 8 La at 3.42 to 4.15 Å and 3 Sn (1 at 3.47, 1 at 3.62 and 1 at 3.67 Å)", "La4": "2 Fe at 2.92 and 2.98 Å, 8 La at 3.25 to 4.04 Å and 2 Sn at 3.44 and 3.48 Å", "Fe": "1 Fe at 2.47 Å and 8 La at 2.92 to 3.43 Å", "Sn": "10 La at 3.27 to 3.76 Å"}, "lowest_mixture_of_other_formulas": [{"formula": "La3Sn", "space_group": "Pm-3m", "share_of_atoms": 0.667, "formation_energy_eV_per_atom": -0.556, "structure_is_from": "the Materials Project"}, {"formula": "Fe", "share_of_atoms": 0.167}, {"formula": "La", "share_of_atoms": 0.167}], "energy_above_that_mixture_meV_per_atom": 95}, "notes_on_the_results": {"notes": ["DFT reaches this structure both by itself and after a learned potential has taken the relaxation's first steps. No distortion of lower symmetry was looked for, except any that an order of spins or orbitals brings, so the crystal may be unstable against one.", "The crystal's relaxation began in space group C2/c with 12 atoms in the primitive cell, and didn't keep that symmetry.", "The magnetic order is undecided, since the lowest states are too close to rank with confidence."]}, "run_times": {"relaxation_and_ground_state": ["The learned potential PET-OMat, first guess at the structure, which DFT may not use (12 atoms): 12 s on 4 vCPUs (AMD EPYC).", "r²SCAN single point, 2 runs (12 atoms, spin-polarised): 30 s (24 k-points) and 35 s (36 k-points) on 4 vCPUs (Intel Xeon).", "r²SCAN single point, 28 runs: from 9 s (12 atoms, 144 k-points, light settings) to 2.5 min (48 atoms, 48 k-points, spin-polarised, light settings) on 16 vCPUs, summing to 22 min.", "r²SCAN relaxation, 6 runs (spin-polarised): from 12 s (12 atoms, 45 k-points, 2 steps) to 3.1 min (24 atoms, 60 k-points, 16 steps) on 16 vCPUs (AMD EPYC), summing to 7.3 min.", "r²SCAN single point with band energies (24 atoms, 144 k-points, bands at 174 k-points, spin-polarised): 2.9 min on 16 vCPUs (AMD EPYC).", "r²SCAN single point with density of states (24 atoms, 30 k-points, 240-point k-mesh for the density of states, spin-polarised): 61 s on 16 vCPUs (AMD EPYC).", "r²SCAN+SOC single point with density of states (24 atoms, 30 k-points, 240-point k-mesh for the density of states): 7.7 min on 16 vCPUs (AMD EPYC).", "Together these used 11 vCPU-hours."]}}